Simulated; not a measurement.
{"formula": "BiCuSF2", "space_group": "Cmcm", "property": "surface energy and band edges", "of": {"face": "(0 0 1)", "termination": "half a plane of Cu, with F at 0.44 Å beneath it as cut"}, "method": {"name": "r²SCAN on a slab, with HSE06 for the band edges that are marked so", "program": "dft", "known_error": "In our tests on ten faces, ionisation energies were on average 0.4 eV off in HSE06 and 0.8 in r²SCAN, and up to 1.1 and 1.7 too low (MgO), and seven faces' affinities 0.3 and 0.4 eV off on average, and up to 0.9 and 1.2; the surface energy is untested."}, "notes": ["The band edges are the crystal's own, and leave out the face's states in the gap.", "The cut leaves half of one plane on each side, and a face that ends in a whole plane can have very different values.", "The cut breaks 8.2 Bi–F (2.35 Å) and 4.1 Cu–S (2.12 Å) bonds per nm², for the two new faces together.", "The slab is bare and stoichiometric. A learned potential (PET-OMat) chose its cut and starting positions, from which r²SCAN relaxed it, with its middle held. A reconstruction may have been missed.", "The remaining notes are on the crystal's structure and ground state.", "r²SCAN puts Cu's and Ag's filled d levels too high, so such a compound's gap is typically 1 to 2 eV too narrow, and can close.", "With spin–orbit coupling a gap in r²SCAN is usually too narrow, so it needn't be nearer the real one than the gap without."], "caution": "Some of these results are doubtful; see the notes after them.", "values": {"surface_energy_J_per_m2": 0.45, "ionisation_energy_eV": 6.52, "electron_affinity_eV": 4.61, "ionisation_energy_hse06_eV": 7.31, "electron_affinity_hse06_eV": 4.49, "gap_at_face_eV": 1.46, "filled_surface_states_above_valence_top_eV": 0.45, "tensile_surface_stress_averaged_over_directions_N_per_m": 0.4, "outer_atoms_move_out_from_slab_middle_A": {"Cu": -1.15}}, "structure": {"cell": {"a": 3.864, "b": 12.629, "c": 7.251}, "sites": [["Bi", "4c", 0, 0.2607, 0.25], ["Cu", "4a", 0, 0, 0], ["S", "4c", 0, 0.913, 0.25], ["F", "8f", 0, 0.3142, 0.5604]], "relaxed_in": "r²SCAN", "starting_structure": "a calculated one from the Open Quantum Materials Database", "slab": {"atoms": 60, "thickness_A": 21.8, "surface_cell": {"a": 6.6, "b": 7.73, "gamma": 107.0}}}, "ground_state": {"method": "r²SCAN", "program": "dft", "energy_above_hull_meV_per_atom": 72, "magnetic_order": "none"}, "notes_on_the_results": {"notes": ["Relaxing forms new Cu–F bonds of 1.86 Å.", "It moves Cu atoms by up to 1.9 Å, so the values are of a face that has rearranged, and may no longer end as it was cut.", "The values leave out spin–orbit coupling, which takes the crystal's gap from 1.91 to 1.58 eV, and can move both band edges."]}, "run_times": {"this_property": ["The learned potential PET-OMat, first guess at the structure, which DFT may not use (10 atoms): 7 s on 4 vCPUs (AMD EPYC).", "The learned potential PET-OMat, screening and relaxations of candidate slabs, 3 runs (at most 128 atoms): from 50 s (1 face) to 9.7 min (13 faces) on 16 vCPUs, summing to 13 min.", "r²SCAN relaxation in a fixed cell, 6 runs (cell with vacuum): from 30 s (40 atoms, 9 k-points, 8 steps) to 2.1 min (90 atoms, 6 k-points, 10 steps) on 16 vCPUs (Intel Xeon), summing to 6.0 min.", "r²SCAN single point, 6 runs (cell with vacuum): from 16 s (40 atoms, 9 k-points) to 70 s (90 atoms, 6 k-points) on 16 vCPUs (Intel Xeon), summing to 3.0 min.", "r²SCAN single point, 6 runs: from 9 s (10 atoms, 81 k-points) to 80 s (60 atoms, 2 k-points, cell with vacuum) on 4 vCPUs (Intel Xeon), summing to 4.3 min.", "r²SCAN single point with band energies, 3 runs (cell with vacuum): from 61 s (60 atoms, 9 k-points, bands at 16 k-points) to 92 s (90 atoms, 6 k-points, bands at 14 k-points) on 16 vCPUs (Intel Xeon), summing to 3.7 min.", "r²SCAN single point with band energies (10 atoms, 48 k-points, bands at 1 k-point): 9 s on 4 vCPUs (Intel Xeon).", "HSE06 single point with band energies (10 atoms, 48 k-points, bands at 1 k-point): 13 s on 16 vCPUs (AMD EPYC).", "HSE06 single point, 3 runs (cell with vacuum): from 84 s to 2.1 min (both of those: 40 atoms, 4 k-points) on 16 vCPUs (Intel Xeon), summing to 5.5 min.", "Together these used 8.7 vCPU-hours.", "These runs were for 3 cuts of its faces together."]}}